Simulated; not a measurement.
{"formula": "BaSr7Ca5", "space_group": "Imm2", "property": "orbital make-up of the electronic states", "method": {"name": "r²SCAN, with Löwdin's projections of the states", "program": "our DFT code", "known_error": "In our tests on 61 crystals, our DFT code and VASP agreed within 0.05 eV on a centre and 1 point on a share nine times in ten, but another choice of orbitals often changes a share by 10 to 60% of itself, and typically moves a centre by 0.1 eV, or by 0.3 for an early metal's d and 0.7 for a metal's p."}, "notes": ["Our DFT code projects the states on free atoms' orbitals, made orthogonal by Löwdin's method, and our own script averages over energy, so counts and shares are approximate.", "A shell's centre is the mean energy of the middle 80% of its filled states, over all its element's atoms, and its marks are the means around their 10% and 90% points. Its count includes its share of the bonds, so a formally empty shell has one too.", "Energies are from the Fermi level, and states are counted down to −17 eV. A shell may have gaps between its marks, so its centre is a mean and needn't be a level. Weight in a distant band can pull a mark far out, and the centre too.", "Densities of states are of both spins, and are converged to about 5%, except beside narrow peaks and in dips. Those at the Fermi level are averaged over about 0.1 eV, so beside a steep edge they take in its tail.", "The rest of the states lies in shells that aren't named, such as most elements' outer s, or in no orbital, as between the atoms. Most metals' empty p shells aren't projected on, so their neighbours' counts and shares take in part of that weight.", "The empty d shells of Ba, Sr and Ca are projected on for the shares, and not for the counts.", "The d shells of Ba, Sr and Ca are wide enough to take in part of the neighbours' states, so their weight at the Fermi level can be too high.", "These states are calculated without spin–orbit coupling, which would split Ba 5p."], "caution": "The crystal's structure or ground state is in some doubt; see the notes after the results.", "structure": {"cell": {"a": 7.63, "b": 13.557, "c": 13.754}, "sites": [["Ba", "2a", 0, 0, 0], ["Sr", "2a", 0, 0, 0.3479], ["Sr", "2a", 0, 0, 0.6408], ["Sr", "2b", 0, 0.5, 0.2696], ["Sr", "4d", 0, 0.2983, 0.4954], ["Sr", "4d", 0, 0.3489, 0.9929], ["Ca", "2b", 0, 0.5, 0.7211], ["Ca", "8e", 0.2497, 0.2543, 0.7435]], "relaxed_in": "r²SCAN", "starting_structure": "a calculated one from the Alexandria database"}, "values": {"filled_shells": {"Ba 5p": {"electrons_per_atom": 6.0, "centre_eV": -15.09, "lower_mark_eV": -15.1, "upper_mark_eV": -15.0}}, "states_at_the_fermi_level_per_eV_per_atom": 0.96, "mean_states_per_eV_per_atom_in_ranges_from_the_fermi_level": {"−1.5 to 0 eV": 0.84, "−0.3 to 0 eV": 0.81, "0 to 0.3 eV": 1.31, "0 to 1.5 eV": 1.76}, "shares_at_the_fermi_level_percent": {"Sr 4d": 49, "Ca 3d": 22, "Ba 5d": 6, "the rest": 23}, "states_at_the_fermi_level_per_eV_per_atom_of_its_element": {"Ba 5d": 0.7, "Sr 4d": 0.87, "Ca 3d": 0.56}}, "ground_state": {"method": "r²SCAN", "program": "our DFT code", "energy_above_hull_meV_per_atom": 49, "magnetic_order": "ferromagnetic", "kind_of_order_is_decided_in_this_method": false}, "notes_on_the_results": {"notes": ["Within 1.5 eV of the Fermi level the density of states, per eV and atom and averaged over about 0.1 eV, is highest (2.35) at the upper end of that range. Within 1.5 eV of the Fermi level it is lowest (0.60) at the lower end of that range.", "The remaining notes are on the crystal's structure and ground state.", "The magnetic order is undecided, since no order with opposed spins was tried. DFT often gives a metal weak moments that the real one lacks, so this one's may not be real."]}, "run_times": {"this_property": ["Our DFT code, r²SCAN single point with density of states, 6 runs (13 atoms, 10×10×10 k-mesh for the density of states, spin-polarised): from 17 min to 55 min (both of those: 6×6×6 k-mesh) on 16 vCPUs (AMD EPYC), summing to 3.3 h.", "Our DFT code, r²SCAN single point with density of states, 2 runs (13 atoms, 8×8×8 k-mesh, 10×10×10 k-mesh for the density of states, spin-polarised): 40 to 42 min each on 32 vCPUs (AMD EPYC).", "Our DFT code, r²SCAN single point with density of states, with its SCF unconverged, 2 runs (13 atoms, 8×8×8 k-mesh, 10×10×10 k-mesh for the density of states, spin-polarised): 19 to 29 min each on 16 vCPUs (AMD EPYC).", "Together these used 109 vCPU-hours.", "Of these, the runs added for the analysis of the shells (methods run: r²SCAN) used 59 vCPU-hours.", "Of these, the runs added for the analysis of the Fermi level (methods run: r²SCAN) used 50 vCPU-hours.", "A calculation may also rest on runs that weren't added for it."]}}